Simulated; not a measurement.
{"formula": "ScZrAl2", "space_group": "Amm2", "property": "magnetic ground state among collinear orders", "method": {"name": "r²SCAN", "program": "dft", "known_error": "On metals with no moment on V to Ni or in an f shell in our tests, it told rightly whether a magnet has a net moment or is an antiferromagnet in 4 of 7, gave moments to 7 of 18 that have no magnetic order, and made weak magnets' moments several times too large. Its competing phases and elements may have used any of our builds. Put on one zero, their energies agreed within 0.13 meV per atom in nine of ten, but about one magnetic run in fifty ended in another state."}, "notes": ["The moments are spins alone, and a site's is that within a sphere whose radius is about 0.4 of its atom's shortest bond."], "caution": "Some of these results are doubtful; see the notes after them.", "structure": {"cell": {"a": 4.332, "b": 3.32, "c": 11.007}, "sites": [["Sc", "2a", 0, 0, 0], ["Zr", "2b", 0.5, 0, 0.3223], ["Al", "2a", 0, 0, 0.7316], ["Al", "2b", 0.5, 0, 0.5916]], "relaxed_in": "r²SCAN", "starting_structure": "a calculated one from the Alexandria database"}, "values": {"magnetic_order": "antiferromagnetic", "kind_of_order_is_decided_in_this_method": false, "net_moment_μB_per_formula_unit": 0.0, "site_moments_μB": {"Sc": [0.13, -0.13], "Zr": [0.16, -0.16]}, "list_of_orders": [{"order": "the ground state's order (spins opposed in all of the Zr–Zr pairs at 5.75 Å)", "energy_meV_per_magnetic_atom": -2.3}, {"order": "parallel spins", "energy_meV_per_magnetic_atom": 0}, {"order": "no moments", "energy_meV_per_magnetic_atom": 4.6}]}, "ground_state": {"method": "r²SCAN", "program": "dft", "energy_above_hull_meV_per_atom": 52}, "notes_on_the_results": {"notes": ["By their coarse meshes of k-points, the list's energies can be several meV off.", "Another structure of this formula, one from Alexandria in space group P4/mmm, lies 12 meV per atom below the crystal.", "The magnetic order is undecided, since the lowest states are too close to rank with confidence. One of them has a net moment of 0.5 μB per formula unit, and the values are for another. Spins are parallel out to 3.36 Å, and opposed in all of the Sc–Zr pairs at 4.16 Å and in none of the Sc–Sc pairs at 4.33 Å. The spins form (001) layers 2.0 to 3.5 Å apart, two up and two down. DFT often gives a metal weak moments that the real one lacks, so this one's may not be real.", "This is the lowest state found from seven collinear starts. The list's distances and energies, per Sc or Zr atom, are from rougher runs with fewer k-points, on the structure relaxed from parallel spins. With the two compared states relaxed and with the full k-points, this state lies 2.2 meV per Sc or Zr atom below parallel spins."]}}